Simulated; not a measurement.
{"formula": "C10H8N2S2", "space_group": "P2_1/c", "property": "band gap", "method": {"name": "HSE06, without phonons or spin–orbit coupling, but for the values that name the coupling", "program": "dft", "known_error": ""}, "notes": ["HSE06's band edges were sought on its k-mesh, at points where the ground state's bands lie at or near their edges, and where its own levels pointed to a narrower gap. So a place that symmetry doesn't fix is usually taken from those bands, and is only rough.", "Coordinates of k are in the reciprocal axes of the conventional cell."], "caution": "The crystal's structure or ground state is in some doubt; see the notes after the results.", "values": {"band_gap_eV": 3.61, "gap_type": "indirect", "valence_top_at": "zone-boundary point k = (0.5, 0.5, −0.5)", "conduction_bottom_at": "zone-boundary point k = (0, 0.5, 0.5)", "least_direct_gap_eV": 3.84, "least_direct_gap_at": "near k = (0.34, 0.44, −0.46)", "band_gap_with_spin_orbit_eV": 3.61}, "structure": {"cell": {"a": 8.197, "b": 6.491, "c": 9.353, "beta": 112.56}, "sites": [["C", "4e", 0.0345, 0.2073, 0.4641], ["C", "4e", 0.0864, 0.6674, 0.9676], ["C", "4e", 0.1182, 0.0382, 0.4324], ["C", "4e", 0.2865, 0.7354, 0.8688], ["C", "4e", 0.4088, 0.6455, 0.3172], ["H", "4e", 0.0616, 0.1365, 0.9383], ["H", "4e", 0.36, 0.488, 0.2904], ["H", "4e", 0.4186, 0.7145, 0.2146], ["H", "4e", 0.4581, 0.1405, 0.0921], ["N", "4e", 0.1845, 0.6843, 0.4307], ["S", "4e", 0.2721, 0.0335, 0.3474]], "relaxed_in": "r²SCAN+rVV10", "starting_structure": "a measured one from the Crystallography Open Database"}, "ground_state": {"method": "r²SCAN+rVV10", "program": "dft", "energy_above_hull_meV_per_atom": 184, "band_gap_eV": 2.95, "magnetic_order": "none"}, "notes_on_the_results": {"notes": ["Spin–orbit coupling doesn't change the gap in r²SCAN on this structure, and so is taken not to change HSE06's.", "The remaining notes are on the crystal's structure and ground state.", "Its cell's c ends 7% shorter than in the measured structure from which it began. The calculation leaves out thermal and zero-point expansion."]}, "run_times": {"this_property": ["HSE06 single point with band energies (44 atoms, 24 k-points, bands at 6 k-points): 30 s on 16 vCPUs (Intel Xeon).", "r²SCAN single point (44 atoms, 24 k-points): 15 s on 4 vCPUs (Intel Xeon).", "r²SCAN single point (44 atoms, 90 k-points): 23 s on 16 vCPUs (Intel Xeon).", "r²SCAN single point with band energies, 4 runs (44 atoms, 24 k-points): from 7 s (bands at 25 k-points) to 26 s (bands at 65 k-points) on 16 vCPUs, summing to 65 s.", "r²SCAN+SOC single point with band energies (44 atoms, 24 k-points, with a search for the band edges over many further k-points): 13 s on 16 vCPUs (AMD EPYC).", "Together these used 36 vCPU-minutes.", "Of these, the runs added for a study of the band edges with spin–orbit coupling (methods run: r²SCAN, r²SCAN+SOC) used 28 vCPU-minutes.", "A calculation may also rest on runs that weren't added for it."]}}